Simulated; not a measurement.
{"formula": "KLiPu2S4", "space_group": "Cmcm", "property": "effective masses", "method": {"name": "r²SCAN without spin–orbit coupling or phonons, as the bare bands' conductivity masses, averaged over each edge's carriers at 300 K", "program": "The DFT code and BoltzTraP2 26.3.1", "known_error": "We have no test on magnets or on f bands, whose masses depend strongly on the functional."}, "notes": ["A carrier's mass is the harmonic mean over directions.", "The distance to the next band is the least at one k-point, among the states within 0.1 eV of the edge.", "A density-of-states mass is that of one band with both spins which would hold as many carriers.", "The moments are held in their order, which a real crystal may have lost at 300 K. Another order, even of nearly the same energy, can halve or double a heavy mass.", "In reality an actinide's 5f bands are much changed by spin–orbit coupling and by correlation, which are left out, so the figures for any edge that is made of them are only a rough guide.", "Coordinates of k are in the reciprocal axes of the conventional cell.", "The remaining notes are on the crystal's structure and ground state.", "A partly filled 5f shell has several states in r²SCAN, and a calculation can end in one that is up to 0.1 eV per atom above the lowest, with another gap and another ranking of the magnetic orders.", "r²SCAN puts the filled 5f levels of plutonium too high and the empty ones too low, so the real gap may be much wider than r²SCAN's.", "With spin–orbit coupling a gap in r²SCAN is usually too narrow, so it needn't be nearer the real one than the gap without.", "r²SCAN can choose the wrong magnetic order, or give one to a crystal that really has none."], "caution": "Some of these results are doubtful; see the notes after them.", "structure": {"cell": {"a": 4.108, "b": 13.733, "c": 14.043}, "sites": [["K", "4c", 0, 0.1089, 0.25], ["Li", "4c", 0, 0.8371, 0.25], ["Pu", "8f", 0, 0.3683, 0.0595], ["S", "4a", 0, 0, 0], ["S", "4c", 0, 0.4284, 0.25], ["S", "8f", 0, 0.2588, 0.6091]], "relaxed_in": "r²SCAN", "starting_structure": "a calculated one from the Alexandria database"}, "values": {"electron_mass_mₑ": 2.4, "electron_masses_by_direction_mₑ": {"along a": 1.3, "along b": 2.9, "along c": 8.0}, "electron_density_of_states_mass_mₑ": 1.6, "effective_density_of_conduction_states_at_300_K_per_cm3": 5.2e+19, "conduction_bottom_at": "zone-boundary point k = (0, 1, 0)", "distance_to_the_next_conduction_band_of_its_spin_eV": 0.0, "distance_to_the_conduction_bottom_of_the_other_spin_eV": 0.92, "hole_mass_mₑ": 0.82, "hole_masses_by_direction_mₑ": {"along c": 0.65, "along a": 0.85, "along b": 1.0}, "hole_density_of_states_mass_mₑ": 0.48, "effective_density_of_valence_states_at_300_K_per_cm3": 8.4e+18, "valence_top_at": "Γ", "distance_to_the_next_valence_band_of_its_spin_eV": 0.24, "distance_to_the_valence_top_of_the_other_spin_eV": 1.85}, "ground_state": {"method": "r²SCAN", "program": "dft", "energy_above_hull_meV_per_atom": 3, "magnetic_order": "ferromagnetic"}, "notes_on_the_results": {"notes": ["Spin–orbit coupling, which is left out, takes much of r²SCAN's gap, so the real masses may be far from these, and even several times lighter.", "The gap of these bands, 0.22 eV, is well under HSE06's, 1.14, so their edges may be other states than the real ones, or have other shapes.", "The remaining notes are on the crystal's structure and ground state.", "The ground state's moments on plutonium are the spins alone, without the orbital moments that spin–orbit coupling brings. The real moments on plutonium, and their order, may be quite different, or they may vanish.", "The gap depends on the magnetic order: on the k-points of the final runs in r²SCAN, an order with opposed spins at +1.2 meV per Pu has a gap about 0.7 eV wider than the given order's."]}, "run_times": {"this_property": ["r²SCAN single point with band energies, 6 runs (16 atoms, 96 k-points, spin-polarised): from 59 s (bands at 35 k-points) to 4.6 min (bands at 320 k-points) on 16 vCPUs (Intel Xeon), summing to 15 min.", "BoltzTraP2, band interpolation and Boltzmann transport (16 atoms, 13 bands, 396 irreducible k-points): 16 s on 4 vCPUs (AMD EPYC).", "Together these used 4.0 vCPU-hours."]}}